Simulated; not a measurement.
{"formula": "NaNO2", "space_group": "Imm2", "property": "the optical frequencies, with the atoms that move in each", "method": {"name": "lattice dynamics at Γ, starting from the crystal as relaxed in PBE+D3", "program": "our DFT code", "run_in": "PBE+D3", "as_run": ["Our DFT code calculated the vibrations at Γ by perturbation theory in PBE+D3, for the relaxed crystal."], "in_general": "The harmonic frequencies at the zone centre of the primitive cell are calculated in the ground state's own method and magnetic order, for a metal or an insulator. They leave out the longitudinal shift, anharmonicity and the rest of the zone, so they can't show that a crystal is stable. Against 15 or more crystals' measurements, r²SCAN's and HSE06's highest frequency was typically 2 or 3% off, more if soft. Our DFT code gives the force constants, or VASP the forces on displaced atoms, from which our own scripts take them. The scripts impose the crystal's symmetry and the acoustic sum rule, and find the modes."}, "notes": ["Our DFT code calculated the vibrations at Γ by perturbation theory in PBE+D3, for the relaxed crystal."], "structure": {"cell": {"a": 3.537, "b": 5.437, "c": 5.546}, "sites": [["Na", "2a", 0, 0, 0], ["N", "2a", 0, 0, 0.4623], ["O", "4d", 0, 0.1955, 0.5861]], "relaxed_in": "PBE+D3", "starting_structure": "a measured one from the Crystallography Open Database"}, "values": {"lowest_optical_vibration_at_Γ_in_cm⁻¹": 133, "highest_vibration_at_Γ_without_the_longitudinal_shift_in_cm⁻¹": 1321}, "notes_on_the_results": {"notes": ["Optical vibrations at Γ in cm⁻¹, each with the element that has the largest share of its kinetic energy: 133 (100% O), 154 (62% Na), 159 (63% O), 199 (55% O), 208 (67% Na), 252 (53% N), 814 (82% O), 1203 (64% N), 1321 (53% N). In a polar crystal these are the transverse frequencies.", "Each element's frequency in cm⁻¹, if one of its atoms moved in every primitive cell, all in step, with the other atoms held, as a root mean square over sites and directions: Na 154, N 818 and O 576. That leaves out the forces between an atom and its own copies, the nearest 3.5 Å away, so an atom that moved alone could be far faster. The root mean square of all the frequencies at Γ, with the three acoustic ones as zero, is 582 cm⁻¹."]}, "run_times": {"this_calculation": ["Our DFT code, PBE+D3 DFPT Γ-point phonons with their ground state (4 atoms, 288 k-points): 9 s on 4 vCPUs (AMD EPYC)."]}}